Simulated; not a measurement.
{"formula": "K2AgPbF8", "space_group": "P-1", "property": "magnetic ordering temperature, exchange couplings and magnons", "method": {"name": "r²SCAN fit to collinear orders' energies, with a classical Monte Carlo", "program": "The DFT code and UppASD 6.0.2", "known_error": "Our tests had too few crystals with such spins to give its error."}, "notes": ["These values belong to the calculated collinear order, which may well not be the real one, and another order would have others.", "The couplings are from the energies of collinear orders, with the relaxed crystal held. 14 runs were made, in cells of up to 24 atoms. The k-meshes have 24 to 36 points.", "The model leaves out anisotropy, which can hold a collinear order against a small gain.", "The Curie–Weiss temperature is much rougher than an ordering temperature, and can have the wrong sign where couplings compete.", "A coupling's neighbours are the number of such pairs that an atom of its first site has, on average.", "With the same couplings, quantum spins S would have mean-field and Curie–Weiss temperatures (S + 1)/S times as large as these classical ones.", "The values leave out spin–orbit coupling.", "The remaining notes are on the crystal's structure and ground state.", "r²SCAN can choose the wrong magnetic order, or give one to a crystal that really has none."], "caution": "Some of these results are doubtful; see the notes after them.", "structure": {"cell": {"a": 4.732, "b": 5.899, "c": 7.649, "alpha": 85.43, "beta": 88.66, "gamma": 85.14}, "sites": [["K", "2i", 0.4336, 0.4971, 0.7495], ["Ag", "1a", 0, 0, 0], ["Pb", "1b", 0, 0, 0.5], ["F", "2i", 0.1093, 0.2698, 0.3299], ["F", "2i", 0.1177, 0.1393, 0.7359], ["F", "2i", 0.324, 0.7581, -0.0007], ["F", "2i", 0.3745, 0.802, 0.4728]], "relaxed_in": "r²SCAN", "starting_structure": "a calculated one from the Alexandria database"}, "values": {"curie_temperature_K": null, "mean_field_temperature_K": null, "curie_weiss_temperature_K": -0.75, "model_keeps_the_order": false, "magnon_bandwidth_meV": null, "mean_spins_with_what_they_induce_μB": {"Ag": 1.0}, "chief_couplings": [{"pair": "Ag–Ag", "distance_Å": 4.73, "neighbours": 2, "J_meV": 0.05}, {"pair": "Ag–Ag", "distance_Å": 7.24, "neighbours": 2, "J_meV": -0.13}, {"pair": "Ag–Ag", "distance_Å": 8.9, "neighbours": 2, "J_meV": -0.01}]}, "ground_state": {"method": "r²SCAN", "program": "dft", "energy_above_hull_meV_per_atom": 49, "magnetic_order": "ferromagnetic", "kind_of_order_is_decided_in_this_method": false}, "notes_on_the_results": {"notes": ["They are fitted to E = −Σ J e·e over pairs of unit vectors, so a positive J favours parallel spins. There are 6 couplings, out to 9.3 Å, which take in those of longer bonds. Of the couplings, 3 are too small to tell from none, and taken as none. The fit has no separate term for 2 bonds within that reach, the shortest at 7.87 Å, so their couplings are either missing or taken in by others. The fit misses the energies by 0.01 meV per spin, where those energies span 0.40 meV per spin. Divalent silver is like divalent copper, for which KCuF₃ came out over four times too warm, and it has hardly been tested here. One of the orders lies 0.30 meV per spin below the calculated order.", "All of one atom's couplings add up to: Ag −0.19 meV.", "Cooled in UppASD, the model ends in another collinear order, 0.30 meV per spin below this order. In that state the Ag–Ag pairs at 7.24 Å that are parallel in this order have a mean cosine of −1.00, and the Ag–Ag pairs at 8.90 Å that are parallel in this order have a mean cosine of −1.00.", "In a classical Monte Carlo (UppASD) the cooled state orders at 0.92 K, against 1.5 K in mean field. Since that state isn't the collinear order that was calculated, neither of its temperatures is given as a value.", "The remaining notes are on the crystal's structure and ground state.", "The magnetic order is undecided, since the lowest states are too close to rank with confidence.", "The gap depends on the order: in r²SCAN and on the same k-points, another state, with opposed spins and no net moment, has a gap that is 0.12 eV wider.", "Without a U, the gap in r²SCAN of a compound with moments on an open d shell can be several times too narrow."]}, "run_times": {"this_property": ["r²SCAN single point, 14 runs (24 atoms, spin-polarised): from 5 s to 26 s (both of those: 24 k-points) on 16 vCPUs, summing to 3.1 min.", "UppASD, classical Heisenberg Monte Carlo temperature scan with the model's ground state (1 spin and 3 couplings per cell, supercells of some thousands of spins): 33 s on 16 vCPUs (AMD EPYC).", "Together these used 58 vCPU-minutes."]}}